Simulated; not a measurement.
{"formula": "CoMnAsO6", "space_group": "C2/c", "property": "lattice thermal conductivity", "of": {"temperature_K": 600}, "method": {"name": "the phonons' Boltzmann equation with three-phonon, four-phonon and isotope scattering but none by spins, and wave-like tunnelling between branches, on forces from r²SCAN+U", "program": "The DFT code, phono3py 4.13 and FourPhonon 1.3, with our own scripts for the force constants", "known_error": "Our test against measurement left out runs that failed such a check."}, "notes": ["The crystal is taken as perfectly ordered, and any mixing of its elements on one kind of site, as in a solid solution, would usually lower the conductivity, and greatly if their masses differ widely.", "The forces are those of the antiferromagnetic state that was calculated, at 0 K. Heat that the spins carry is left out, and so is their scattering of phonons. That scattering would lower the lattice's part, above all where the spins are disordered. In our test at 300 K, MnF₂, MnO and MnTe, and NiO and Fe₂O₃ with a U, came out at 0.7 to 1.4 times their measured conductivities, but Cr₂O₃ at 3.4 times.", "An element's sites are numbered in the order in which the structure lists them.", "Wavevectors q are in the reciprocal axes of the conventional cell.", "The remaining notes are on the crystal's structure and ground state.", "The crystal's structure is within 0.1 Å of space group P-31c.", "In our tests on oxides, the gap in r²SCAN with a U missed measured ones by 0.5 eV on average, and was about as often too wide as too narrow.", "r²SCAN+U can choose the wrong magnetic order, or give one to a crystal that really has none.", "With a U, an order of the d orbitals can distort a crystal far more than it really does."], "caution": "Some of these results are doubtful; see the notes after them.", "values": {"conductivity_W_per_m_K": null}, "structure": {"cell": {"a": 4.759, "b": 8.341, "c": 8.634, "beta": 90.55}, "sites": [["Co", "4a", 0, 0, 0], ["Mn", "4e", 0, 0.3359, 0.25], ["As", "4e", 0, 0.6687, 0.25], ["O", "8f", 0.1525, 0.494, 0.8672], ["O", "8f", 0.171, 0.1767, 0.8669], ["O", "8f", 0.1829, 0.1746, 0.3659]], "relaxed_in": "r²SCAN+U (U = 2.3 eV on Co and 1.7 eV on Mn)", "starting_structure": "a calculated one from the Alexandria database"}, "ground_state": {"method": "r²SCAN+U", "program": "dft", "energy_above_hull_meV_per_atom": 52, "magnetic_order": "antiferromagnetic", "kind_of_order_is_decided_in_this_method": false}, "notes_on_the_results": {"notes": ["Those differ slightly, which adds to the error of any difference between the runs, and can by itself fail a check.", "The conductivity isn't settled, since the fitted force constants miss the cubic forces by 26.3%, where the limit is 25%. That is a failure of the fit, which in a magnet or a metal can come of the electrons changing their state as the atoms move.", "The solution itself came to 6.83 W/(m K), as a mean over directions. That and the figures below may be far off, and count as no values. The force constants were fitted to the forces in 40 randomly displaced supercells, with Born charges found by perturbation theory with PBEsol+U, on the crystal as relaxed in that, with a U of 3.32 eV on Co and 3.9 eV on Mn.", "By direction, the solution came to 7.23 W/(m K) along a, 7.27 along b and 5.98 along c.", "The heat capacity is 3.94 MJ/(m³ K). In displacements as large as classical thermal motion's, the cubic forces are 18% of the harmonic ones. The strongest bonds set that figure, which says little of a loosely held atom. Over all the modes, most of which carry little heat, the phonons' widths are on average 2.1% of their frequencies. Four-phonon collisions make 6% of the scattering of those that carry the heat.", "Half of the heat is carried by phonons below 108 cm⁻¹, and nine tenths below 303, in a spectrum that reaches 716. Half is carried by free paths of over 15 nm, in modes that hold 1.1% of the heat capacity. Half is carried by phonons that are faster than 4.0 km/s, and half by those that live longer than 3.4 ps. These medians follow whichever modes still carry the heat, so more scattering can raise them.", "By frequency, in steps of 50 cm⁻¹ from zero, the shares of the heat are 9, 36, 26, 11, 5, 3, 3 and 3%, with 5% above 400. By branch, counted from the lowest at each wavevector, the first 6 carry 16, 25, 23, 5, 8 and 3%, and the other 48 together 20%.", "These are the 8 modes with the largest shares of the heat on this mesh of 350 wavevectors, each with its number of equivalent wavevectors, its frequency, speed and lifetime, and their joint share: branch 3 at q = (0, 0, 1/5), ×2, 55 cm⁻¹, 7.0 km/s, 23 ps, 4.0%; branch 3 at q = (0, 1/5, 0), ×2, 67 cm⁻¹, 8.2 km/s, 14 ps, 3.4%; branch 3 at q = (1/7, 0, 0), ×2, 82 cm⁻¹, 8.1 km/s, 8.1 ps, 2.6%; branch 2 at q = (0, 1/5, 0), ×2, 38 cm⁻¹, 4.7 km/s, 31 ps, 2.5%; branch 3 at q = (1/7, 1/5, 0), ×4, 108 cm⁻¹, 8.0 km/s, 5.0 ps, 2.4%; branch 3 at q = (0, 1/5, 1/5), ×4, 85 cm⁻¹, 7.5 km/s, 5.0 ps, 1.8%; branch 2 at q = (1/7, 1/5, 0), ×4, 56 cm⁻¹, 4.3 km/s, 12 ps, 1.7%; branch 2 at q = (1/7, 0, 0), ×2, 45 cm⁻¹, 4.5 km/s, 16 ps, 1.6%. The modes nearest Γ also stand for the longer waves that the mesh misses, so their shares, and those of the lowest frequencies, depend on the mesh.", "It would be 6% higher without four-phonon scattering, the same with one isotope of each element, and 1% higher by relaxation times. Tunnelling between modes gives 10% of it, or 0.65 W/(m K), which is left out of the shares of the heat above. Our own correction for the longest sound waves, which phono3py's mesh samples poorly, gives 12% of the conductivity. In grains of 100 nm, whose walls scatter every phonon, it is 5.47 W/(m K), or 80% as much. That includes 0.65 W/(m K) of tunnelling, which was calculated again with the walls' scattering added to the modes' widths. Of the heat in those grains, tunnelling aside, half is carried below 122 cm⁻¹ and nine tenths below 337, and the lowest three branches carry 57%. With tunnelling, the conductivity within such a grain is 5.89 W/(m K) along a, 5.74 along b and 4.77 along c. Tunnelling isn't calculated again for the mean values without four-phonon scattering and with one isotope of each element, but is held at 0.65 W/(m K).", "By the fitted force constants, the lowest optical mode at Γ is 117 cm⁻¹, moving the atoms mostly along a, with 41% of its kinetic energy on O (14% on O1 and 14% on O3), 34% on As and 26% on Mn; and the lowest mode of the waves that double the cell, at q = (0, 0, 1/2), is 72 cm⁻¹, moving the atoms mostly along a, with 34% of its kinetic energy on O (12% on O2 and 12% on O1), 28% on As, 20% on Mn and 17% on Co. A mode can be low because its atoms are heavy, so these shares needn't show which atom is held most loosely.", "A separate calculation of its harmonic spectrum, by frozen waves, found no imaginary mode at its own wavevectors.", "The remaining notes are on the crystal's structure and ground state.", "The crystal's relaxation began in space group P-31c with 18 atoms in the primitive cell, and didn't keep that symmetry."]}, "run_times": {"this_property": ["Drawing of randomly displaced supercells: 3 s on 4 vCPUs (AMD EPYC).", "r²SCAN+U single point, 43 runs (spin-polarised): from 1.7 min (108 atoms, 2×2×2 k-mesh) to 28 min (180 atoms, 2×2×2 k-mesh) on 16 vCPUs, summing to 7.0 h.", "r²SCAN+U single point (180 atoms, 4 k-points, spin-polarised): 46 min on 16 vCPUs (Intel Xeon).", "PBEsol+U single point, 3 runs (36 atoms, spin-polarised): from 15 s (36 k-points) to 19 s (128 k-points) on 16 vCPUs, summing to 52 s.", "PBEsol+U search for the lowest filling of the orbitals (36 atoms, 12 k-points, spin-polarised, light settings): 4.0 min on 4 vCPUs (Intel Xeon).", "PBEsol+U relaxation (36 atoms, 54 k-points, spin-polarised, 6 steps): 20 s on 16 vCPUs (AMD EPYC).", "PBEsol+U single point with band energies, 2 runs (36 atoms, 128 k-points, spin-polarised): 29 s (bands at 34 k-points) and 85 s (bands at 144 k-points) on 16 vCPUs.", "PBEsol+U DFPT permittivity and Born charges with their ground state (36 atoms, 128 k-points, further k-points of its own for the field's response, spin-polarised): 27 min on 16 vCPUs (Intel Xeon).", "phono3py and FourPhonon, phonon Boltzmann transport with three-phonon scattering and randomly sampled four-phonon processes, after a fit of force constants to given forces (18 atoms, 350 three-phonon q-points): 4.5 min on 16 vCPUs (AMD EPYC).", "Together these used 133 vCPU-hours."]}}